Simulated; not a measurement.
{"formula": "Cu2CdSiSeS3", "space_group": "Cm", "property": "effective masses", "method": {"name": "r²SCAN without spin–orbit coupling or phonons, as the bare bands' conductivity masses, averaged over each edge's carriers at 300 K", "program": "The DFT code and BoltzTraP2 26.3.1"}, "notes": ["A carrier's mass is the harmonic mean over directions.", "The distance to the next band is the least at one k-point, among the states within 0.1 eV of the edge.", "The remaining notes are on the crystal's structure and ground state.", "r²SCAN puts Cu's and Ag's filled d levels too high, so such a compound's gap is typically 0.6 to 1.1 eV too narrow, and can close."], "caution": "Some of these results are doubtful; see the notes after them.", "structure": {"cell": {"a": 7.822, "b": 7.806, "c": 6.472, "beta": 126.49}, "sites": [["Cu", "4b", 0, 0.2357, 0], ["Cd", "2a", 0.4908, 0, 0.4784], ["Si", "2a", 0.9814, 0, 0.4807], ["Se", "2a", 0.3444, 0, 0.7538], ["S", "2a", 0.8946, 0, 0.7396], ["S", "4b", 0.3595, 0.2823, 0.2266]], "relaxed_in": "r²SCAN", "starting_structure": "a calculated one from the Open Quantum Materials Database"}, "values": {"electron_mass_mₑ": 0.21, "electron_masses_by_direction_mₑ": {"at 16° from a": 0.2, "along b": 0.2, "at 16° from the normal to the ab plane": 0.22}, "electron_density_of_states_mass_mₑ": 0.2, "effective_density_of_conduction_states_at_300_K_per_cm3": 2.2e+18, "conduction_bottom_at": "Γ", "distance_to_the_next_conduction_band_eV": 0.85, "hole_mass_mₑ": 1.1, "hole_masses_by_direction_mₑ": {"normal to the bc plane": 0.9, "along b": 1.1, "along c": 1.5}, "hole_density_of_states_mass_mₑ": 2.0, "effective_density_of_valence_states_at_300_K_per_cm3": 7.1e+19, "valence_top_at": "Γ", "distance_to_the_next_valence_band_eV": 0.0}, "ground_state": {"method": "r²SCAN", "program": "dft", "energy_above_hull_meV_per_atom": 14, "magnetic_order": "none"}, "notes_on_the_results": {"notes": ["The gap of these bands, 1.24 eV, is well under HSE06's with spin–orbit coupling, 2.09, so a light band's mass is probably too light."], "on_the_method": {"known_error": "These bands' gap is far from HSE06's, which our tests don't cover, and a light band's mass can then be off by a factor of two or more."}}, "run_times": {"this_property": ["r²SCAN single point with band energies (8 atoms, 60 k-points, bands at 95 k-points): 20 s on 4 vCPUs (AMD EPYC).", "r²SCAN single point with band energies, 4 runs (8 atoms, 60 k-points): from 10 s (bands at 320 k-points) to 18 s (bands at 259 k-points) on 16 vCPUs, summing to 56 s.", "BoltzTraP2, band interpolation and Boltzmann transport (8 atoms, 4 bands, 607 irreducible k-points): 7 s on 4 vCPUs (Intel Xeon).", "Together these used 17 vCPU-minutes."]}}